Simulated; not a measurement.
{"step": "AlH3(N(CH3)3)* → AlH2(N(CH3)3)* + H*", "covered_by": "(Cp)*, 5 in the cell, or 3.1 a nm²", "abbreviations": {"Cp": "cyclopentadienyl, C5H5"}, "face": "RuAl(100)", "about": "Part of a network of reactions for the thermal atomic layer deposition of RuAl on itself. The slab was cut from the crystal at rev-vdW-DF2's lattice (a = 2.993 Å), and is 8.8 Å thick, with its lowest 57% of atoms held and Al outermost. In rev-vdW-DF2 it had the lowest surface energy of 8 endings of 5 low-index faces that aren't polar, each in its smallest cell, at chemical potentials midway between those of the film's equilibria with its two neighbouring solids. In rev-vdW-DF2's tests of this slab with Cl, CO and an adatom, a finer k-mesh than the energies' moved an energy of adsorption by up to 0.02 eV (0.9%), a wider cell (where the site was the same) by 0.02 eV (0.9%), and more held layers by 0.02 eV (1.2%), where the percentages are of those energies' mean size.", "method": "Plane-wave PAW DFT in our DFT code. rev-vdW-DF2 made the structures and vibrations, from starts that learned potentials proposed, and r²SCAN+rVV10, optB88-vdW and RPBE are single points on those structures. optB88-vdW is close kin to rev-vdW-DF2, so their agreement shows little. RPBE has no dispersion, so it binds large fragments too weakly, to the slab and to each other. A star marks what is adsorbed. Energies are electronic, with no zero-point energy unless they say so. PET-MAD ran with D3 dispersion. The slab is Al72Ru54, with its lowest 72 atoms held, in a cell of 1.61 nm² by 27.5 Å, with a dipole correction. Its k-mesh is 2×2 shifted for structures and 3×3 for energies, which are extrapolated from a Gaussian smearing of 0.2 eV. Each energy had a search for lower electronic states. rev-vdW-DF2's also tested for a magnet, and the other methods have spin only where it found one. In a bond or a structure the slab's atoms are marked (s) and the layer's (l), and z is from the slab's highest atom under the layer alone. Atoms count as bonded within 1.22 times the sum of their covalent radii plus 0.1 Å, and hollows of different stacking aren't told apart. Wavenumbers are with the slab held still, so by the reduced mass the stretch of a bond to one of its atoms is too low, by up to about half where that atom is much the lighter. The layer is held still too, so the stretch of a heavy atom's bond to one of its light atoms can be several times too low. The layer's copies are spectators, and whatever the equation names is added to them. Every structure has that same count, which stay whole on the slab but are arranged anew, and its energy is taken against the layer alone, as its own search arranged it, which needn't be the lowest way. What is added can squeeze the spectators into the rest of a small cell, which can cost more than on a wide face at this coverage. Only a metal atom that is added, bare or in a complex, may bond to spectators, and not if one of its ligands is their like. Any other bond to one counts as another species, and so as another step. Whether such a layer would form, or last at a process's temperature, isn't tested here. Each reactant and product is at its lowest found, in a cell of its own with the whole layer. But AlH3(N(CH3)3)* was sought by landing the free molecule, so a lower form may lie behind a barrier. A path may pass through such a form, and the values still count from the given one.", "the_layer_alone_in_rev-vdW-DF2": {"copies_by_their_bonds": {"C to 1 Al": 3, "C to 1 Al (×2)": 2}}, "search": "The learned potential PET-MAD began 18 scans and 40 guesses with the bonds half made, tried tops in 64 further arrangements of the spectators, and refined the lowest. DFT tried 3 of its lowest paths, and a lower one may exist. Moves between sites, of the spectators too, are taken to be faster than the step.", "known_errors": ["Against 15 barriers of small molecules on Ru, Rh, Ir and NiAl, derived from measurements (three are those of functionals that match molecular beams, one of them RPBE), the mean absolute error was 0.41 eV (46% of the mean size) in rev-vdW-DF2, 0.50 (55%) in r²SCAN+rVV10, 0.35 (39%) in optB88-vdW and 0.16 (18%) in RPBE. On average rev-vdW-DF2 put the 7 from the gas 0.56 eV (77%) too low, the 5 splittings on the surface 0.29 eV (31%) too low and the 3 recombinations 0.28 eV (22%) too high. In rev-vdW-DF2, 29 differences between them of over 0.2 eV (0.87 on average) were 58% off, and 86% had the right sign. So rev-vdW-DF2 missed our pass mark (0.2 eV and 25%, with differences under 50% off and 85% right in sign). RPBE met it. Trends between faces are barely tested. No measured case had a halogen, a precursor or a large ligand, or was on Mo or a silicide.", "In all 26 whole reactions that were checked against tabulated enthalpies (of metal halides, carbonyls and RuO₄), all four methods put the way from the gaseous precursor to the film too far uphill, by a mean 1.6 to 1.9 eV a molecule (47% to 57% of the mean size). Their spread doesn't show this error, and how it's shared among the steps is unknown.", "That check is of clean faces. Among spectators only two values were checked, water's binding among O on Ru and CO's barrier to burning among O on Rh (with 0.44 of a layer, against the measured 0.5), and the mean absolute error was 0.18 eV (20% of the mean size) in rev-vdW-DF2, 0.33 (37%) in r²SCAN+rVV10, 0.18 (21%) in optB88-vdW and 0.27 (30%) in RPBE. These are too few for a pass.", "A lower arrangement may exist. A fragment that is no step's reactant has seldom had such a start.", "Of 161 random states and tops on covered faces, a search twice as long from another seed found one lower by over 0.1 eV for 29 (18%), by 1.12 eV at most, and only a higher one for 25. It found one for 1 of the 2 that had none.", "In 14 random cases with no spin in the narrower cells, VASP's r²SCAN+rVV10 gave the saddles' heights over their two ends within 0.008 eV of this program's on average (1.0% of their mean size), and 0.04 eV at worst."], "outcome": "The top is a saddle that was converged on DFT's forces, with a negative curvature along its mode. DFT relaxations from its two sides gave the structures before and after it. Those could stop at 0.05 eV/Å, so either may be a shelf and no true minimum.", "top_above_the_reactants_eV": {"covered": {"rev-vdW-DF2": 1.18, "r²SCAN+rVV10": 1.34, "optB88-vdW": 1.23, "RPBE": 1.13, "range": "0.21 eV, 17% of their mean size (0.16 eV without RPBE)"}, "clean": {"rev-vdW-DF2": 0.88, "r²SCAN+rVV10": 1.01, "optB88-vdW": 0.86, "RPBE": 0.84}}, "top_above_the_free_molecule_eV": {"covered": {"rev-vdW-DF2": -0.02, "r²SCAN+rVV10": -0.05, "optB88-vdW": -0.06, "RPBE": 1.35, "range": "1.41 eV, 381% of their mean size (0.04 eV without RPBE)", "signs": "differ, but only by RPBE's"}, "clean": {"rev-vdW-DF2": -1.23, "r²SCAN+rVV10": -1.32, "optB88-vdW": -1.21, "RPBE": -0.44}}, "rise_of_the_top_from_the_clean_face_eV": {"rev-vdW-DF2": 1.21, "r²SCAN+rVV10": 1.27, "optB88-vdW": 1.15, "RPBE": 1.79, "range": "0.64 eV, 47% of their mean size (0.12 eV without RPBE)", "signs": "agree"}, "entrance": "PET-MAD pressed the molecule through the layer onto the slab and lifted it off in several ways, and DFT relaxed only the highest point of the lowest one or two, with the height of its centre held and springs that keep its bonds from stretching far, which can raise it. A point whose layer then moved by over 0.8 Å is passed over, so the easiest way in may be lower. It lay 5.5 Å from the slab, and at -0.19 eV against the free molecule in rev-vdW-DF2. So no clear barrier over the gas was seen, but the potential may hide one further in. The layer moved by up to 0.8 Å in that relaxation, so a point further in may lie higher.", "rates": {"about": "By transition-state theory, at kT/h over the highest in free energy of the top and the two sides, with no tunnelling, diffusion or count of equivalent paths. Where two fragments meet, a constant is per site, and is to be multiplied by both coverages. The adsorbate's atoms vibrate harmonically on a rigid slab, with imaginary modes and those under 50 cm⁻¹ raised to that, which understates the entropy of what is loosely bound. They leave out the layer's own vibrations and the entropy of its arrangements. The products apart have no energy here, so no rise to them is counted.", "°C": [200, 300, 400], "forward": {"rev-vdW-DF2_zero_point_change_to_the_top_eV": -0.1, "rev-vdW-DF2_prefactor_over_the_top_at_300_°C_per_s": "2.9e+13", "log10_rate_constant_per_s": {"rev-vdW-DF2": [1.8, 3.9, 5.4], "r²SCAN+rVV10": [0.2, 2.6, 4.3], "optB88-vdW": [1.3, 3.5, 5.1], "RPBE": [2.4, 4.4, 5.8], "range": [2.2, 1.8, 1.5], "range_without_RPBE": [1.6, 1.3, 1.1]}}, "from_the_gas": {"about": "Of an ideal gas that is trapped at every collision, and then either leaves or takes this step, on 15 sites a nm². It assumes a free way to where the path begins, which may be a ready hole in the layer, so the real chance may be orders of magnitude lower.", "collisions_per_site_and_s_at_10_Pa": [8600.0, 7800.0, 7200.0], "log10_chance_per_collision_if_the_way_in_is_free": {"rev-vdW-DF2": [-5.1, -5.0, -4.9], "r²SCAN+rVV10": [-4.8, -4.8, -4.7], "optB88-vdW": [-4.7, -4.7, -4.6], "RPBE": [-19.7, -17.1, -15.2], "range": [15.0, 12.4, 10.6], "range_without_RPBE": [0.4, 0.3, 0.3]}}}, "in_rev-vdW-DF2": {"apart": {"AlH3(N(CH3)3)*": "Al to 4 Al and 1 Ru; H to 1 Al (×3)", "H*": "H to 1 Al"}, "along_the_path": {"before": {"eV_against_the_top_on_the_structures_mesh": -1.17, "parting_Al1–H15_Å": 1.79, "bonded": "Al to 4 Al and 1 Ru; H to 1 Al (×3)"}, "top": {"eV_against_the_top_on_the_structures_mesh": 0.0, "parting_Al1–H15_Å": 2.6, "bonded": "Al to 4 Al; H to 1 Al (×3)"}, "after": {"eV_against_the_top_on_the_structures_mesh": -0.52, "parting_Al1–H15_Å": 3.27, "bonded": "Al to 4 Al; H to 1 Ru; H to 1 Al (×2)"}}, "at_the_top": {"bonds_to_the_slab_Å": {"Al1–Al(s)": [2.76, 2.77, 2.8, 2.81], "H15–Al(s)": [1.73], "H16–Al(s)": [1.8], "H17–Al(s)": [1.78]}, "own_bonds_Å": {"Al1–N6": 2.15, "C2–N6": 1.48, "N6–C7": 1.48, "N6–C11": 1.48, "Al1–H16": 1.77, "Al1–H17": 1.69}, "bader_charge_e": -1.12, "bader_charges_e": {"Al1": 1.17, "C2": 0.29, "N6": -1.12, "C7": 0.28, "C11": 0.28}, "work_function_eV": {"the_layer_alone": 4.07, "with_it": 3.47}, "wavenumbers_cm-1": "898i 74 77 92 108 136 160 228 251 255 278 293 310 416 420 473 504 659 770 793 981 985 1034 1074 1077 1158 1191 1204 1227 1231 1258 1317 1388 1390 1425 1429 1431 1435 1452 1456 1461 1489 2923 2923 2927 3004 3005 3010 3040 3050 3065", "to_the_nearest_spectators_Å": ["H16–H(l) 1.97", "H5–H(l) 2.17", "H16–H(l) 2.66"], "structure_Å": "Al1 0.00 0.00 1.57; C2 0.84 -0.88 4.33; H3 1.86 -0.78 3.93; H4 0.88 -0.74 5.43; H5 0.46 -1.88 4.11; N6 -0.04 0.14 3.72; C7 0.42 1.49 4.14; H8 1.47 1.64 3.83; H9 -0.21 2.25 3.68; H10 0.36 1.58 5.24; C11 -1.43 -0.06 4.18; H12 -1.47 -0.05 5.28; H13 -2.07 0.75 3.79; H14 -1.81 -1.03 3.81; H15 -2.09 -1.31 0.75; H16 1.77 -0.04 1.53; H17 0.04 -1.69 1.51; Al(s) -0.03 2.04 -0.29; Al(s) 2.14 -0.02 -0.23; Al(s) -2.10 0.11 -0.23; Al(s) 0.07 -2.17 -0.21; H(l) 3.10 1.38 1.85; H(l) 1.50 -3.15 2.69; H(l) 4.23 -0.26 2.50"}}, "notes": ["Some of the clean face's values are from a cell of another width.", "In RPBE the reactant lies above the free molecule at this structure, so barriers and rates from that state mean little there."], "run_times": ["a search for a fragment's layers with the learned potential PET-MAD (226 atoms): 6,252 s on 16 vCPUs (AMD EPYC).", "anneals by molecular dynamics, and relaxations with a learned potential, and not DFT (176 atoms): 105 s on one shared H100.", "relaxations with a learned potential, and not DFT (176 atoms): 4 s on one shared H100.", "rev-vdW-DF2 relaxation of a slab in our DFT code, 4 runs (176 atoms): 517 to 1,023 s each on 16 vCPUs (AMD EPYC).", "rev-vdW-DF2 single point on a slab in our DFT code, with a search for lower electronic states, 3 runs (176 to 193 atoms): 47 to 567 s each on 16 vCPUs (AMD EPYC).", "a search for a fragment's poses with the learned potential PET-MAD (143 atoms): 1,242 s on 16 vCPUs (AMD EPYC).", "a search for a step's saddles with the learned potential PET-MAD, 2 runs (143 to 193 atoms): 2,850 to 4,686 s each on 16 vCPUs (AMD EPYC, Intel Xeon).", "a search for a fragment's poses among spectators with the learned potential PET-MAD (193 atoms): 3,947 s on 16 vCPUs (AMD EPYC).", "rev-vdW-DF2 search for a saddle and its ends in our DFT code, with the learned potential PET-MAD choosing the steps (193 atoms): 4,347 s on 16 vCPUs (Intel Xeon).", "r²SCAN+rVV10 single point on a slab in our DFT code, with a search for lower electronic states, 2 runs (176 to 193 atoms): 374 to 873 s each on 16 vCPUs (AMD EPYC, Intel Xeon).", "optB88-vdW single point on a slab in our DFT code, with a search for lower electronic states, 2 runs (176 to 193 atoms): 126 to 138 s each on 16 vCPUs (AMD EPYC, Intel Xeon).", "RPBE single point on a slab in our DFT code, with a search for lower electronic states, 2 runs (176 to 193 atoms): 84 to 274 s each on 16 vCPUs (AMD EPYC, Intel Xeon).", "rev-vdW-DF2 force constants of an adsorbate by finite differences in our DFT code, 3 runs (193 atoms): 726 to 3,467 s each on 16 vCPUs (AMD EPYC, Intel Xeon)."]}